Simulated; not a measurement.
{"formula": "VI2", "space_group": "P-3m1", "property": "orbital make-up of the electronic states", "method": {"name": "r²SCAN+U+rVV10 (U = 1 eV on V), with Löwdin's projections of the states", "program": "our DFT code", "known_error": "In our tests on eleven compounds of Cr to Ni, VASP's U, which acts on other orbitals than our DFT code's, gave the d states 1 to 9 points more of the valence edge, in one made the lowest empty state another band's, and moved the d states' centre up by up to 0.4 eV and the anion's p down by up to 0.6 in the five where those were compared, while another choice of orbitals often changes a share by 10 to 60% of itself."}, "notes": ["Our DFT code projects the states on free atoms' orbitals, made orthogonal by Löwdin's method, and our own script averages over energy, so counts and shares are approximate.", "A shell's centre is the mean energy of the middle 80% of its filled states, over all its element's atoms, and its marks are the means around their 10% and 90% points. Its count includes its share of the bonds, so a formally empty shell has one too.", "Energies are from the valence-band top, and states are counted down to −17 eV. A shell may have gaps between its marks, so its centre is a mean and needn't be a level. Weight in a distant band can pull a mark far out, and the centre too.", "The U lowers the filled states of the shell that it acts on and raises the empty ones, so these figures depend on its size.", "The shares of the highest filled and the lowest empty state are means over any states that are degenerate with them. Those within 0.3 eV can differ, since a flatter band nearby can outweigh that state.", "The rest of the states lies in shells that aren't named, such as most elements' outer s, or in no orbital, as between the atoms. Most metals' empty p shells aren't projected on, so their neighbours' counts and shares take in part of that weight.", "These states are calculated without spin–orbit coupling, which would split I 5p.", "The remaining notes are on the crystal's structure and ground state.", "In our tests on five chlorides and bromides, the gap in r²SCAN with a U was up to 1.5 eV too narrow.", "r²SCAN+U+rVV10 can choose the wrong magnetic order, or give one to a crystal that really has none."], "caution": "The crystal's structure or ground state is in some doubt; see the notes after the results.", "values": {"filled_shells": {"V 3d": {"electrons_per_atom": 3.7, "centre_eV": -0.8, "lower_mark_eV": -2.9, "upper_mark_eV": -0.1}, "I 5p": {"electrons_per_atom": 5.4, "centre_eV": -2.52, "lower_mark_eV": -4.0, "upper_mark_eV": -1.2}}, "shares_within_0.3_eV_of_the_valence_band_top_percent": {"V 3d": 82, "I 5p": 16, "the rest": 1}, "shares_within_0.3_eV_of_the_conduction_band_bottom_percent": {"V 3d": 77, "I 5p": 17, "the rest": 6}, "shares_of_the_highest_filled_state_percent": {"V 3d": 68, "I 5p": 31, "the rest": 1}, "shares_of_the_lowest_empty_state_percent": {"V 3d": 79, "I 5p": 15, "the rest": 6}}, "structure": {"cell": {"a": 4.085, "c": 6.762}, "sites": [["V", "1a", 0, 0, 0], ["I", "2d", "1/3", "2/3", 0.2397]], "relaxed_in": "r²SCAN+U+rVV10 (U = 1 eV on V)", "starting_structure": "a calculated one from the Materials Project"}, "ground_state": {"method": "r²SCAN+U+rVV10", "program": "our DFT code", "energy_above_hull_meV_per_atom": 0, "magnetic_order": "antiferromagnetic", "kind_of_order_is_decided_in_this_method": false}, "notes_on_the_results": {"notes": ["The remaining notes are on the crystal's structure and ground state.", "In its magnetic order, a distortion strains the crystal by up to 0.5% and shifts atoms by up to 0.02 Å, which is averaged out in the structure that is given."]}, "run_times": {"this_property": ["Our DFT code, r²SCAN+U+rVV10 single point with density of states (12 atoms, 54 k-points, 504-point k-mesh for the density of states, spin-polarised): 2.2 min on 16 vCPUs (Intel Xeon)."]}}